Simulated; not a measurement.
{"formula": "Sc2Ru4Al3", "space_group": "P-3m1", "property": "orbital make-up of the electronic states", "method": {"name": "r²SCAN, with Löwdin's projections of the states", "program": "our DFT code", "known_error": "In our tests on 61 crystals, our DFT code and VASP agreed within 0.05 eV on a centre and 1 point on a share nine times in ten, but another choice of orbitals often changes a share by 10 to 60% of itself, and typically moves a centre by 0.1 eV, or by 0.3 for an early metal's d and 0.7 for a metal's p."}, "notes": ["Our DFT code projects the states on free atoms' orbitals, made orthogonal by Löwdin's method, and our own script averages over energy, so counts and shares are approximate.", "A shell's centre is the mean energy of the middle 80% of its filled states, over all its element's atoms, and its marks are the means around their 10% and 90% points. Its count includes its share of the bonds, so a formally empty shell has one too.", "Energies are from the Fermi level, and states are counted down to −12 eV, or −17 for Sc 3d and Al 3p. A shell may have gaps between its marks, so its centre is a mean and needn't be a level. Weight in a distant band can pull a mark far out, and the centre too.", "Densities of states are of both spins, and are converged to about 5%, except beside narrow peaks and in dips. Those at the Fermi level are averaged over about 0.1 eV, so beside a steep edge they take in its tail.", "The rest of the states lies in shells that aren't named, such as most elements' outer s, or in no orbital, as between the atoms. Most metals' empty p shells aren't projected on, so their neighbours' counts and shares take in part of that weight.", "The d shell of Sc is wide enough to take in part of the neighbours' states, so its weight in the filled states and at the Fermi level can be too high."], "structure": {"cell": {"a": 4.37, "c": 8.19}, "sites": [["Sc", "2d", "1/3", "2/3", 0.2136], ["Ru", "2c", 0, 0, 0.3501], ["Ru", "2d", "1/3", "2/3", 0.8916], ["Al", "1a", 0, 0, 0], ["Al", "2d", "1/3", "2/3", 0.58]], "relaxed_in": "r²SCAN", "starting_structure": "a calculated one from the Alexandria database"}, "values": {"filled_shells": {"Sc 3d": {"electrons_per_atom": 1.8, "centre_eV": -2.03, "lower_mark_eV": -4.8, "upper_mark_eV": -0.4}, "Ru 4d": {"electrons_per_atom": 7.5, "centre_eV": -1.98, "lower_mark_eV": -3.9, "upper_mark_eV": -0.5}, "Al 3p": {"electrons_per_atom": 2.1, "centre_eV": -3.05, "lower_mark_eV": -5.8, "upper_mark_eV": -0.6}}, "states_at_the_fermi_level_per_eV_per_atom": 0.44, "mean_states_per_eV_per_atom_in_ranges_from_the_fermi_level": {"−1.5 to 0 eV": 1.18, "−0.3 to 0 eV": 0.78, "0 to 0.3 eV": 0.25, "0 to 1.5 eV": 0.31}, "shares_at_the_fermi_level_percent": {"Ru 4d": 50, "Al 3p": 20, "Sc 3d": 20, "the rest": 11}, "states_at_the_fermi_level_per_eV_per_atom_of_its_element": {"Sc 3d": 0.38, "Ru 4d": 0.49, "Al 3p": 0.27}}, "ground_state": {"method": "r²SCAN", "program": "our DFT code", "energy_above_hull_meV_per_atom": 35, "magnetic_order": "none"}, "notes_on_the_results": {"notes": ["Within 1.5 eV of the Fermi level the density of states, per eV and atom and averaged over about 0.1 eV, is highest (1.50) at −0.65 eV. Within 1.5 eV of the Fermi level it is lowest (0.17) at +0.95 eV.", "The remaining notes are on the crystal's structure and ground state.", "The crystal's relaxation began in space group C2/m with 9 atoms in the primitive cell, and ended within 0.03 Å of the higher symmetry of space group P-3m1."]}, "run_times": {"this_property": ["Our DFT code, r²SCAN single point with density of states (9 atoms, 405 k-points, 2,312-point k-mesh for the density of states): 30 s on 16 vCPUs (AMD EPYC)."]}}